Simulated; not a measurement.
{"defect": "Ga in place of Al", "place": "2.2 Å into the amorphous Al₂O₃ from interface 1, the Ga face, (0001), of GaN under Al₂O₃", "stack": "Al₂O₃ on GaN(0001)", "series": ["Ga on the Al site of amorphous Al₂O₃ in a stack of Al₂O₃ on GaN(0001), by its depth at interface 1, the Ga face, (0001), of GaN under Al₂O₃"], "model": "The clean cell has 285 atoms and is 11.5 × 11.5 Å in the plane. It repeats 13 Å of GaN and 11 Å of amorphous Al₂O₃, with no vacuum. The cell is a periodic stack of 13 Å of GaN(0001), at its own r²SCAN lattice in the plane, and 11 Å of amorphous Al₂O₃, of about 3.2 g/cm³. The channel's two faces have 14 Ga–O, 12 N–Al, 3 N–H and 1 Ga–H bonds. The film has just enough oxygen to close every shell. The learned potentials NEP89 and PET-MAD melted the film and cooled it over about 110 ps, with restraints that kept the faces' chosen bonds, the layers and a small dipole, and hindered its crystallising. It was chosen from several such quenches for a clean gap and a weak field in the channel, in r²SCAN. r²SCAN made and undid 24 defects in it, to let it settle, and relaxed its atoms and its period. A real interface has many local structures, and this is only one model. The disorder of so small a cell leaves a built-in field of about 0.9 V/nm in the film, in HSE06, which shifts its levels with depth. The Al₂O₃ has partly ordered, following the crystal, with its O in five planes, so it is no true glass, though its band edges are taken as the glass's.", "method": "Plane-wave PAW DFT in our DFT code, with waves that fade out about a cutoff of 510 eV and end at 561, the one k-point (¼, ¼, ¼) and 0.01 eV of Gaussian smearing. The meta-GGA r²SCAN and the screened hybrid HSE06 each relaxed all the atoms, at a fixed lattice. The learned potential PET-MAD, which knows no charge, relaxed 40 starts near this site and proposed 11 forms. Rough neutral single points, and then the relaxed states' orbitals, suggested which charges could be stable with the Fermi level between about -0.7 and 4.8 eV on HSE06's scale below. No charge past ±4 was tried, nor past ±2 in a cell that differs from the clean one only by an O atom or an added H. r²SCAN relaxed the likeliest forms, and some that were built by rule, with the charge 0 or −1. In each charge that it held, it also relaxed any new form among the lowest two that another learned potential found from those forms and 32 or more distortions. That search had two rounds, whose starts and forms are counted together, repeats included. The second had more and other distortions, and handed up to twice as many forms to r²SCAN. HSE06 relaxed the lowest of them and further starts, with the charge 0 or −1. Each charge's lowest state was then solved again, in every functional, with a free spin and a search for lower electronic states. A charge counts only if it stays at the defect. Its periodic images are removed by this study's own solution of Komsa and Pasquarello's model, with a Gaussian charge and a fitted dipole between layers of calculated permittivity, lined up at the far atoms. As a check, HSE06 relaxed each state again in a cell of twice the area, without that search. A layer's band edges are calculated apart, in the same functional on a k-mesh, and lined up by the potential at its inner atoms. They are the bulk material's, and lack a thin layer's confinement, though a monolayer's are those of the lone sheet. A crystal's have r²SCAN's shift from spin–orbit coupling, which nothing else has, and a glass's lie in the tails of its bands. No energy has vibrations or temperature.", "known_errors": "Against 10 measured levels of dangling bonds at Si and SiC under SiO₂, HSE06 was 0.58 eV off on average (28% of the gap). That failed our check, as it did no better between like cases than predicting no change. On Si its +1/0 levels were on average 0.31 eV too low (28%), and its 0/−1 levels 0.13 eV too high (12%). On SiC those of a C adatom over a second-layer C, which may not be the measured centre, were 2.01 eV too high (62%). On the hollow site, which was tried afterwards, its +1/0 level was 0.43 eV too low (13%), and its 0/−1 level 0.92 eV too high (28%). Against 46 measured levels of main-group defects in bulk crystals, placed in the middle of such stacks' channels, HSE06 gave a value for 43, and was 0.13 eV off on average (7% of the gap). That missed our marks, but beat predicting no change between like cases. Against 24 measured levels of transition metals placed likewise, HSE06 was 0.18 eV off on average (13% of the gap). That passed our check. Against 9 measured levels in insulators, which are less surely assigned, HSE06 gave a value for 7, and was 0.54 eV off on average (8% of the insulator's calculated gap), mostly too low. That missed our marks, but beat predicting no change between like cases. Against 36 measured valence offsets at insulators, HSE06 was 0.73 eV off on average (36% of their size), mostly too low. That missed our marks, but beat predicting no change between like cases. HSE06's isotropic hyperfine couplings were a median of 22% from 9 measured ones. That missed our marks, but beat predicting no change between like cases. This stack's HSE06 barrier for holes from GaN into amorphous Al₂O₃, at its (0001) face, is 0.65 eV (60%) under the median of 5 laboratories' measurements, which span 1.4 eV. This stack's HSE06 barrier for holes from GaN into amorphous Al₂O₃, at its (000-1) face, is 0.56 eV (28%) under one laboratory's measurement. This stack's HSE06 barrier for electrons from GaN into amorphous Al₂O₃, at its (0001) face, is 0.40 eV (18%) under one laboratory's measurement. A 4×4 k-mesh moved r²SCAN's formation energies of seven defects by up to 0.03 eV (about 1%) in a stack on Si that is 12 Å wide, and a Si vacancy's by 0.18 eV (about 5%) in one of 11 Å. The search for forms had one round unless the method says two, and it can miss a lower one, above all in a glass. After one round, a harder search put some charge over 0.1 eV lower in r²SCAN in 18 of 70 random defects, by 0.55 eV on average (19% of those formation energies) and up to 1.3. After two, a third round did so in 8 of 50 others, by 0.47 eV on average (23% of those formation energies) and up to 1.0. A state with fewer than two unpaired electrons had our DFT code's light search for lower electronic states, and its standard one lowered none of 180 such states. In 139 defects, VASP's r²SCAN levels on the same structures differed by 0.02 eV on average (0.8% of the first layer's HSE06 gap).", "notes": ["None of the other charges that were tried gave HSE06 a deep level in that range. This cell can't show a shallow level.", "The defect may have further levels in its own layer's wider gap, since a charge whose orbital lies in the bands of GaN can't be kept on it here."], "conventions": "Edges, levels and orbitals count from each functional's own valence edge of GaN, where that layer comes nearest to the defect. A formation energy has the Fermi level there, and exchanges atoms with α-Ga and fcc Al. A solid element has its r²SCAN structure, a dense k-mesh, and no spin unless it's Cr, Mn, Fe, Co or Ni. A hybrid's energy for a metal is a doubtful zero, as the program often warned there of an unstable state, and its search lowered Co and Ni by 0.1 to 0.3 eV an atom. Atoms keep their numbers in the clean stack. The near atoms' places count from the defect's centre, with z across the layers. Each is at its periodic image nearest that, so a bond may cross the cell's edge. An IAO charge is an atom's charge in our DFT code's intrinsic atomic orbitals.", "the_site_in_the_clean_stack_in_HSE06": {"atoms": [{"atom": "Al230", "bonds_angstrom": ["O 1.823", "O 1.825", "O 1.884", "O 1.898", "O 2.038"], "iao_charge": 1.31}]}, "band_edges_eV": {"HSE06": {"GaN": {"valence": 0.0, "conduction": 3.21}, "amorphous Al₂O₃": {"valence": -0.66, "conduction": 4.78}}, "HISS": {"GaN": {"valence": 0.0, "conduction": 4.06}, "amorphous Al₂O₃": {"valence": -0.9, "conduction": 5.61}}, "TASK": {"GaN": {"valence": 0.0, "conduction": 3.11}, "amorphous Al₂O₃": {"valence": -0.51, "conduction": 5.61}}, "r²SCAN": {"GaN": {"valence": 0.0, "conduction": 2.36}, "amorphous Al₂O₃": {"valence": -0.38, "conduction": 3.99}}, "G₀W₀ from HSE06, in the bulk crystal, on HSE06's scale, with no like correction to the defect's levels": {"known_error": "G₀W₀'s edges aren't shown to be better than the hybrids'. It has no vertex terms or vibrations, its gap of Si is 1.41 eV, or 26% over the 1.12 measured at room temperature, and a start from r²SCAN made seven crystals' gaps 6 to 15% narrower.", "GaN": {"valence": -0.8, "conduction": 3.11}}}, "lowest held charges as the Fermi level rises through the gap of GaN": {"HSE06": ["0"], "HISS": ["0"], "TASK": ["0"], "r²SCAN": ["0"]}, "charge_states": [{"charge": "0", "formation_energy_eV": {"HSE06": 2.57, "HISS": 2.73, "r²SCAN": 2.67}, "in_HSE06": {"net_spin_moment_mu_B": 0, "atoms": [{"atom": "Ga286", "bonds_angstrom": {"O225": 1.874, "O197": 1.893, "O151": 1.95, "O158": 1.976, "O212": 2.074}, "iao_charge": 1.14}, {"atom": "O181", "bonds_angstrom": {"Al196": 1.774, "Al252": 1.856, "Al209": 1.931}, "bond_angles_degrees": [99.8, 107.7, 130.9], "iao_charge": -0.89, "iao_charge_in_the_clean_stack": -0.89}, {"atom": "Al213", "bonds_angstrom": {"O152": 1.78, "O212": 1.788, "O238": 1.813, "O155": 1.825}, "bond_angles_degrees": [90.7, 106.5, 110.7, 111.6, 114.1, 121.7], "iao_charge": 1.33, "iao_charge_in_the_clean_stack": 1.32}], "new_bonds_angstrom": {"O151–Ga286": 1.95, "O155–Al213": 1.82, "O158–Ga286": 1.98, "O181–Al209": 1.93, "O197–Ga286": 1.89, "O212–Ga286": 2.07, "O225–Ga286": 1.87}, "broken_bonds_angstrom": {"O181–Al213": 3.12}, "largest_move_of_a_host_atom_angstrom": {"within 5 Å": 0.7, "beyond": 0.32}, "included_correction_for_periodic_images_eV": -0.01, "near_atoms_angstrom": {"Ga286": [0.0, 0.0, 0.0], "O225": [-1.18, 1.15, 0.89], "O197": [-0.46, -1.58, 0.94], "O151": [-1.44, -0.46, -1.23], "O158": [1.5, -0.31, -1.25], "O212": [1.55, 1.07, 0.87], "Al275": [-2.07, -1.98, -0.24], "O152": [0.31, 2.76, -1.19], "Al213": [1.76, 2.5, -0.19], "Al228": [3.06, -0.4, -0.33], "Al186": [-2.92, 0.78, 1.09], "Al178": [-0.18, -2.06, 2.6], "O176": [-3.17, -0.94, 0.91], "Ga136": [-1.67, 0.1, -3.03], "Al252": [-1.05, 2.28, 2.38], "Ga143": [1.4, -0.56, -3.13], "O154": [-0.91, -3.29, -1.17], "O181": [-0.74, 3.7, 1.23], "Al196": [-1.06, 3.88, -0.51], "O155": [3.17, 2.36, -1.35], "O238": [2.58, 3.86, 0.68], "Al209": [-1.71, 5.09, 2.15]}}, "change of HSE06's formation energy in a cell of twice the area, eV": 0.0, "higher_forms_without_the_electronic_search": {"HSE06": [{"eV_higher": 0.2, "net_spin_moment_mu_B": 0, "new_bonds_angstrom": {"O151–Ga286": 1.95, "O158–Ga286": 1.94, "Al178–O217": 2.21, "O197–Ga286": 1.9, "O212–Ga286": 2.12, "O225–Ga286": 1.88}}], "r²SCAN": [{"eV_higher": 0.18, "net_spin_moment_mu_B": 0, "new_bonds_angstrom": {"O151–Ga286": 1.95, "O158–Ga286": 1.94, "Al178–O217": 2.2, "O197–Ga286": 1.91, "O212–Ga286": 2.13, "O225–Ga286": 1.88}}]}}], "to_add_to_HSE06's_formation_energies_eV": {"with Al from amorphous Al₂O₃ that is in equilibrium with the element O": -7.49}, "charges_tried_and_not_held": {"HSE06": {"−1": "an electron lay in the stack's own empty states, wholly or in part"}, "r²SCAN": {"−1": "an electron lay in the stack's own empty states, wholly or in part"}}, "agreement_of_the_functionals": {"formation_energies_of_one_sign": "1 of 1"}, "run_times": ["r²SCAN relaxation in our DFT code, 10 runs (285 atoms): 87 to 444 s each on 16 vCPUs (AMD EPYC, Intel Xeon).", "search of the defect's forms with the learned potential PET-MAD, 2 runs (285 atoms): 211 to 297 s each on 16 vCPUs (Intel Xeon).", "r²SCAN single point with a search for lower states in our DFT code, 3 runs (285 atoms): 141 to 501 s each on 16 vCPUs (AMD EPYC, Intel Xeon).", "r²SCAN rough single points on the proposed forms in our DFT code, 4 runs (285 atoms): 55 to 189 s each on 16 vCPUs (AMD EPYC, Intel Xeon).", "relaxations with a learned potential, and not DFT, 2 runs (285 atoms): 8 to 14 s each on one shared H100.", "HSE06 relaxation in our DFT code, 3 runs (285 atoms): 342 to 1,030 s each on 16 vCPUs (AMD EPYC, Intel Xeon).", "HSE06 single point with a search for lower states in our DFT code, 2 runs (285 atoms): 611 to 785 s each on 32 vCPUs (AMD EPYC).", "HSE06 relaxation in our DFT code (285 atoms): 1,017 s on 32 vCPUs (Intel Xeon).", "HISS single point with a search for lower states in our DFT code, 2 runs (285 atoms): 607 to 3,105 s each on 32 vCPUs (AMD EPYC, Intel Xeon).", "TASK single point with a search for lower states in our DFT code, 2 runs (285 atoms): 132 to 348 s each on 16 vCPUs (AMD EPYC, Intel Xeon).", "HSE06 relaxation in our DFT code (570 atoms): 684 s on 60 vCPUs (Intel Xeon).", "HSE06 relaxation in our DFT code (570 atoms): 54 s on one H100."]}